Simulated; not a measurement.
{"formula": "YF3", "space_group": "P6_3cm", "property": "Raman spectrum", "method": {"name": "harmonic modes at Γ, from force constants, Born charges and Raman tensors by perturbation theory in r²SCAN, with Placzek's formula for a powder's areas at 532 nm and 300 K, off resonance", "program": "The DFT code, with our own scripts for the modes, their symmetries and their areas", "known_error": "In our tests on 40 insulators, half of 110 measured Raman lines were met within 1.4%, and nine in ten within 7%; none of those crystals had an imaginary mode at Γ."}, "notes": ["Strongest means of largest area. Widths aren't calculated, and a narrow line may stand taller.", "Only a few kinds of bond are examined in naming a mode's motion, so it may also stretch others.", "Stability away from Γ wasn't calculated.", "The remaining notes are on the crystal's structure and ground state.", "The gap of a halide in r²SCAN is typically 25 to 35% too narrow, by our tests."], "structure": {"cell": {"a": 6.763, "c": 6.949}, "sites": [["Y", "6c", 0.3245, 0, 0], ["F", "2a", 0, 0, 0.0734], ["F", "4b", "1/3", "2/3", 0.4561], ["F", "6c", 0.2716, 0, 0.3311], ["F", "6c", 0.3852, 0, 0.6737]], "relaxed_in": "r²SCAN", "starting_structure": "a guess, made by putting other elements into another crystal's structure, and relaxing or resizing it with learned potentials"}, "values": {"lines_allowed_by_symmetry": 30, "strongest_line_cm-1": null, "strongest_line_percent_of_area": null, "strongest_line_efficiency_1e-9_per_cm_per_sr": null, "total_efficiency_1e-9_per_cm_per_sr": null, "lines": [{"frequency_cm-1": 92, "symmetry": "E2", "area_percent_of_strongest": null, "kinetic_energy_and_motion": "Y 81%, F 19%"}, {"frequency_cm-1": 127, "symmetry": "E1", "area_percent_of_strongest": null, "kinetic_energy_and_motion": "Y 56%, F 44%"}, {"frequency_cm-1": 130, "symmetry": "E2", "area_percent_of_strongest": null, "kinetic_energy_and_motion": "Y 66%, F 34%"}, {"frequency_cm-1": 152, "symmetry": "E1", "area_percent_of_strongest": null, "kinetic_energy_and_motion": "F 62%, Y 38%"}, {"frequency_cm-1": 169, "symmetry": "E2", "area_percent_of_strongest": null, "kinetic_energy_and_motion": "F 57%, Y 43%"}, {"frequency_cm-1": 179, "symmetry": "A1", "area_percent_of_strongest": null, "kinetic_energy_and_motion": "F 79%, Y 21%"}, {"frequency_cm-1": 186, "symmetry": "E1", "area_percent_of_strongest": null, "kinetic_energy_and_motion": "F 54%, Y 46%"}, {"frequency_cm-1": 198, "symmetry": "E2", "area_percent_of_strongest": null, "kinetic_energy_and_motion": "F 62%, Y 38%"}, {"frequency_cm-1": 203, "symmetry": "A1", "area_percent_of_strongest": null, "kinetic_energy_and_motion": "F 65%, Y 35%"}, {"frequency_cm-1": 205, "symmetry": "E1", "area_percent_of_strongest": null, "kinetic_energy_and_motion": "Y 65%, F 35%"}, {"frequency_cm-1": 222, "symmetry": "E2", "area_percent_of_strongest": null, "kinetic_energy_and_motion": "F 68%, Y 32%"}, {"frequency_cm-1": 238, "symmetry": "A1", "area_percent_of_strongest": null, "kinetic_energy_and_motion": "Y 52%, F 48%"}, {"frequency_cm-1": 252, "symmetry": "E2", "area_percent_of_strongest": null, "kinetic_energy_and_motion": "F 95%; stretches Y–F"}, {"frequency_cm-1": 260, "symmetry": "E1", "area_percent_of_strongest": null, "kinetic_energy_and_motion": "F 84%, Y 16%; stretches Y–F"}, {"frequency_cm-1": 266, "symmetry": "E2", "area_percent_of_strongest": null, "kinetic_energy_and_motion": "F 80%, Y 20%"}, {"frequency_cm-1": 273, "symmetry": "A1", "area_percent_of_strongest": null, "kinetic_energy_and_motion": "F 90%"}, {"frequency_cm-1": 294, "symmetry": "E1", "area_percent_of_strongest": null, "kinetic_energy_and_motion": "F 93%; stretches Y–F"}, {"frequency_cm-1": 332, "symmetry": "E2", "area_percent_of_strongest": null, "kinetic_energy_and_motion": "F 94%; stretches Y–F"}, {"frequency_cm-1": 340, "symmetry": "A1", "area_percent_of_strongest": null, "kinetic_energy_and_motion": "F 86%"}, {"frequency_cm-1": 340, "symmetry": "E1", "area_percent_of_strongest": null, "kinetic_energy_and_motion": "F 95%; stretches Y–F"}, {"frequency_cm-1": 345, "symmetry": "E2", "area_percent_of_strongest": null, "kinetic_energy_and_motion": "F 94%; stretches Y–F"}, {"frequency_cm-1": 352, "symmetry": "E1", "area_percent_of_strongest": null, "kinetic_energy_and_motion": "F 97%; stretches Y–F"}, {"frequency_cm-1": 374, "symmetry": "A1", "area_percent_of_strongest": null, "kinetic_energy_and_motion": "F 93%"}, {"frequency_cm-1": 392, "symmetry": "E1", "area_percent_of_strongest": null, "kinetic_energy_and_motion": "F 98%; stretches Y–F"}, {"frequency_cm-1": 405, "symmetry": "E2", "area_percent_of_strongest": null, "kinetic_energy_and_motion": "F 100%; stretches Y–F"}, {"frequency_cm-1": 415, "symmetry": "E1", "area_percent_of_strongest": null, "kinetic_energy_and_motion": "F 99%; stretches Y–F"}, {"frequency_cm-1": 417, "symmetry": "E2", "area_percent_of_strongest": null, "kinetic_energy_and_motion": "F 99%; stretches Y–F"}, {"frequency_cm-1": 440, "symmetry": "A1", "area_percent_of_strongest": null, "kinetic_energy_and_motion": "F 100%; stretches Y–F"}, {"frequency_cm-1": 474, "symmetry": "E2", "area_percent_of_strongest": null, "kinetic_energy_and_motion": "F 99%; stretches Y–F"}, {"frequency_cm-1": 484, "symmetry": "E1", "area_percent_of_strongest": null, "kinetic_energy_and_motion": "F 100%; stretches Y–F"}], "optical_modes_by_where_symmetry_allows_them": {"Raman": "12E2", "Raman and infrared": "7A1 + 11E1", "neither Raman nor infrared": "4A2 + 4B1 + 8B2"}, "mean_electronic_permittivity": 2.66}, "measured": ["Measured on YF3 (Pnma): electronic permittivity 2.289 (along a, 295 K, polarized infrared reflectance).", "Measured on YF3 (Pnma): electronic permittivity 2.453 (along c, 295 K, polarized infrared reflectance)."], "ground_state": {"method": "r²SCAN", "program": "dft", "energy_above_hull_meV_per_atom": 29, "magnetic_order": "none"}, "notes_on_the_results": {"notes": ["By the unsettled areas, the line of largest area, at 417 cm⁻¹ and of symmetry E2, has an efficiency of 13.2 × 10⁻⁹ per cm and steradian, and 24% of the area of all the transverse lines. Together, they have 55.0 × 10⁻⁹ per cm and steradian.", "No strongest line or area counts as a value, since the structure is unstable as calculated.", "For the three strongest lines by the unsettled areas, the sites with at least 15% of the kinetic energy are: F4 (44%), F3 (26%) and F2 (21%) in the E2 line at 417 cm⁻¹; F3 (44%), F4 (26%) and F2 (16%) in the E1 line at 340 cm⁻¹; F2 (56%) and F4 (24%) in the E2 line at 345 cm⁻¹. An element's sites are numbered in the structure's order.", "An imaginary frequency means that in r²SCAN the crystal would distort along that vibration. Moving the atoms along the vibration at 49i cm⁻¹ would lower the space group to P3c1.", "Polar modes are given at their transverse frequencies, with only the Raman area that is scattered within about 15 cm⁻¹ of those. Their longitudinal and oblique waves scatter at other frequencies, up to 505 cm⁻¹, and are left out of the lines, the total and the shares.", "An imaginary mode, B1 at 49i cm⁻¹, isn't Raman-active, and so isn't among the lines.", "The remaining notes are on the crystal's structure and ground state.", "The crystal lies 29 meV per atom above another structure of this formula, a measured one (COD 4124705) in space group Pnma."]}, "run_times": {"this_property": ["r²SCAN DFPT Γ-point phonons, permittivity and Born charges with their ground state (24 atoms, 4×4×4 k-mesh, further k-points of its own for the field's response): 95 s on 16 vCPUs (Intel Xeon).", "r²SCAN DFPT Raman tensors and χ⁽²⁾ with their ground state (24 atoms, 3×3×3 k-mesh, further k-points of its own for the field's response): 53 s on 16 vCPUs (Intel Xeon).", "Together these used 39 vCPU-minutes."]}}